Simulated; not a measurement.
{"formula": "BaFePuO6", "space_group": "P-31c", "property": "magnetic ordering temperature, exchange couplings and magnons", "method": {"name": "r²SCAN+U (U = 2.5 eV on Fe and 1 eV on Pu) fit to collinear orders' energies, with a classical Monte Carlo", "program": "The DFT code and UppASD 6.0.2", "known_error": "On oxides and fluorides with a U it was mostly too low, and came within a quarter of the measured ordering temperature for 7 of 9 in our first test but only 1 of 11 in a second, where it gave 0.1 to 2 times the measured one, and it was far too high for a ferromagnetic iodide."}, "notes": ["These values belong to the calculated collinear order, which may well not be the real one, and another order would have others.", "The couplings are from the energies of collinear orders, with the relaxed crystal held. 12 runs were made, in cells of up to 36 atoms. The k-meshes have 20 to 48 points.", "The Curie–Weiss temperature is much rougher than an ordering temperature, and can have the wrong sign where couplings compete.", "With a U the couplings and magnons may still be too strong. Classical spins order too low, which can hide that in the temperature.", "The remaining notes are on the crystal's structure and ground state.", "In our tests on oxides, the gap in r²SCAN with a U missed measured ones by 0.5 eV on average, and was about as often too wide as too narrow.", "With spin–orbit coupling a gap in r²SCAN+U is usually too narrow, so it needn't be nearer the real one than the gap without.", "r²SCAN+U can choose the wrong magnetic order, or give one to a crystal that really has none."], "caution": "Some of these results are doubtful; see the notes after them.", "values": {"curie_temperature_K": null}, "structure": {"cell": {"a": 5.362, "c": 11.554}, "sites": [["Ba", "2b", 0, 0, 0], ["Fe", "2c", "1/3", "2/3", 0.25], ["Pu", "2d", "2/3", "1/3", 0.25], ["O", "12i", 0.0042, 0.3772, 0.6543]], "relaxed_in": "r²SCAN+U (U = 2.5 eV on Fe and 1 eV on Pu)", "starting_structure": "a calculated one from the Alexandria database"}, "ground_state": {"method": "r²SCAN+U", "program": "dft", "energy_above_hull_meV_per_atom": 109, "magnetic_order": "ferromagnetic", "kind_of_order_is_decided_in_this_method": false}, "notes_on_the_results": {"notes": ["Because of the f moments of Pu, none of the figures below is given as a value.", "They are fitted to E = −Σ J e·e over pairs of unit vectors, so a positive J favours parallel spins. There are 7 couplings, out to 6.6 Å, which take in those of longer bonds. Of the couplings, 5 are too small to tell from none, and taken as none. The fit misses the energies by 0.15 meV per spin, where those energies span 4.8 meV per spin. So large a misfit could hide weak couplings that matter, so the results are rough. The spins are Fe 4.5 and Pu 1.5 μB, as their shares of the net moment when all are parallel. Spin–orbit coupling is left out, and the functional describes the f moments of Pu badly, so what follows may be far from the truth.", "The chief couplings in meV, each with the first atom's number of such neighbours: Fe–Pu +1.52 (3 at 3.10 Å); Fe–Fe −0.47 (6 at 5.36 Å).", "All of one atom's couplings add up to: Fe +1.72, Pu +4.56 meV.", "In the model this order is stable against every small turn, so no spiral, canting or other order lies lower.", "In a classical Monte Carlo (UppASD) it orders at 1.7 K, against 13 K in mean field. In one direction its order has next to no stiffness, since its layers or chains are hardly coupled or since couplings cancel, and a lone layer or chain of such spins never quite orders. So the Monte Carlo's figure is only an estimate: the temperature at which the order spreads across the finite sample that was simulated, or across one of its layers. Whether and where the real crystal orders would depend on its anisotropy and on quantum fluctuations, which are left out. Couplings that oppose this order cancel 31% of those that favour it. The Monte Carlo's figure is sensitive to errors in that share. The Curie–Weiss temperature is +0.52 K for these classical spins.", "Magnons, by UppASD's linear spin-wave theory without anisotropy: their band is 8.2 meV wide, and some spins twist almost freely, at least in one direction, so no stiffness is given for the long waves.", "With the same couplings, quantum spins that all had one S would have mean-field and Curie–Weiss temperatures (S + 1)/S times as large as these classical ones. But the model's moments differ in size, and if the real spins do too, no such factor holds.", "The remaining notes are on the crystal's structure and ground state.", "The ground state's moments on plutonium are the spins alone, without the orbital moments that spin–orbit coupling brings. The real moments on plutonium, and their order, may be quite different, or they may vanish.", "The magnetic order is undecided, since the lowest states are too close to rank with confidence.", "The gap depends on the order: in r²SCAN+U and on the same k-points, another state, with opposed spins and no net moment, has a gap that is 0.13 eV wider."]}, "run_times": {"this_property": ["r²SCAN+U single point, 5 runs (18 atoms, 48 k-points, spin-polarised): 50 to 98 s each on 4 vCPUs (Intel Xeon), summing to 5.9 min.", "r²SCAN+U single point, 7 runs (36 atoms, 20 k-points, spin-polarised): 25 to 75 s each on 16 vCPUs, summing to 4.7 min.", "UppASD, classical Heisenberg Monte Carlo temperature scan with the model's ground state and spin waves (4 spins and 12 couplings per cell, supercells of some thousands of spins): 75 s on 16 vCPUs (AMD EPYC).", "Together these used 2.0 vCPU-hours."]}}